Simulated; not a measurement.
{"formula": "Au8Zn2Sn", "space_group": "C2/m", "property": "optical response and colour of a metal", "method": {"name": "r²SCAN", "program": "dft", "known_error": "In our tests on 21 metals, its reflectance near 633 nm missed the measured one by 4 percentage points in the median, but by 19 to 28 in copper, TiN and AuAl₂, and in an earlier test by 38 in VN."}, "notes": ["The spectrum is that of independent particles, without local fields or spin–orbit coupling. The free electrons' damping isn't calculated, but taken as 0.1 eV. The transitions between bands are smeared by 0.1 eV, and their lifetimes, which would smooth peaks and dips, are left out.", "A reflectance is a flat surface's at normal incidence, and the colour is that of its mirror reflection in daylight. They and ε are means over polarisations. The film is free-standing and has that mean ε, and the sunlight is AM1.5G. The sphere is far smaller than the wavelength, and a value for a range is a mean over photon energy.", "r²SCAN puts the filled d bands of Au too high, so any transitions from them begin too low, in a true metal by some tenths of an eV.", "The lowest plasmon is taken as the first energy at which ε₁ rises through zero with an ε₂ under 2, or under 5 if that zero is sharp."], "values": {"unscreened_plasma_energy_of_free_electrons_eV": 6.25, "least_unscreened_plasma_energy_over_polarisations_eV": 5.99, "polarisation_of_plasmon_and_onset": "none, as they are those of the mean ε", "lowest_plasmon_eV": null, "interband_onset_eV": null, "reflectance_percent": {"450 nm": 67, "550 nm": 72, "633 nm": 75, "650 nm": 76}, "permittivity_at_633_nm": {"ε1": -18, "ε2": 17}, "interband_ε2": {"0.5 eV": 129, "0.75 eV": 71, "1 eV": 49, "1.25 eV": 33, "1.5 eV": 25, "2 eV": 15, "3 eV": 7.4, "5 eV": 4.7}, "plasmonic_quality_−ε1/ε2_at_633_nm": 1.1, "colour_CIELAB": {"L*": 88, "a*": 0, "b*": 5, "C*": 5}, "sunlight_absorbed_by_an_opaque_piece_percent": 24, "daylight_through_a_10_nm_film_percent": 26, "width_of_hyperbolic_range_eV": 0.0, "absorption_of_a_small_sphere_in_water_um2_per_um3": {"400 to 700 nm": 18, "700 to 1350 nm": 2.6}, "mean_interband_ε2_from_800_to_2500_nm": 55}, "structure": {"cell": {"a": 15.04, "b": 3.985, "c": 6.727, "beta": 106.22}, "sites": [["Au", "4i", 0.1035, 0, 0.4705], ["Au", "4i", 0.1759, 0, 0.9331], ["Au", "4i", 0.3326, 0, 0.7523], ["Au", "4i", 0.4637, 0, 0.2769], ["Zn", "4i", 0.2895, 0, 0.33], ["Sn", "2a", 0, 0, 0]], "relaxed_in": "r²SCAN", "starting_structure": "a calculated one from the Alexandria database"}, "ground_state": {"method": "r²SCAN", "program": "dft", "energy_above_hull_meV_per_atom": 32, "magnetic_order": "none"}, "notes_on_the_results": {"notes": ["The free electrons' plasma energy is 6.25 eV (6.4 along b, 6.3 at 10° from c and 6.0 nearly perpendicular to the bc plane). The mean ε₁ first rises through zero at 9.93 eV, but with an ε₂ of 2.5 that is too damped to count as a plasmon. With such a loss a zero counts only if its width is under a fifth of its energy, and this one's width is more than that energy. The mean ε has no plasmon up to 22 eV.", "The mean ε₂ of the transitions between bands is already over 1 at 0.3 eV, the lowest energy that is looked at, so no onset is given.", "At 633 nm, depending on the polarisation, the reflectance runs from 74 to 76%, a contrast of 2 points.", "The absorption of a small sphere of it in water has no strong, clear peak between 0.5 and 5 eV, but rises to 87 μm² per μm³ by 5 eV. The sphere's plasmon needs ε₁ near −3.5 and a small ε₂."]}, "run_times": {"this_property": ["r²SCAN single point with independent-particle optics (11 atoms, 360 k-points, 180-point k-mesh for the optics, 154 bands, k·p interpolation between the k-points): 66 s on 16 vCPUs (Intel Xeon)."]}}